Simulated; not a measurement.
{"formula": "MnCuAs", "space_group": "Pnma", "property": "surface energy and work function", "of": {"face": "(2 1 0)", "termination": "As, with Mn at 0.16 Å beneath it as cut"}, "method": {"name": "r²SCAN on a slab", "program": "dft", "known_error": "In our r²SCAN tests on four faces of Fe and Ni, work functions were 0.25 to 1.0 eV too low, and Fe's mean surface energy matched measurement; other magnets' are untested."}, "notes": ["The slab was started in the crystal's magnetic order, and no other was tried at the face.", "The surface stress is rough: in our test on one face of a metal, it went from 0.8 to 1.9 N/m with the mesh and the thickness.", "The moments are sizes, for each element's outermost atoms, however deep those lie. Each is within a sphere whose radius is about 0.4 of its atom's shortest bond, so a change in that bond at the face changes the value by that alone.", "The cut breaks 11.0 Cu–As (2.50 to 2.51 Å), 11.0 Mn–As (2.69 to 2.79 Å), 11.0 Mn–Cu (2.91 to 3.08 Å), 2.7 Cu–Cu (2.60 Å) and 2.7 Mn–Mn (3.24 Å) bonds per nm², for the two new faces together.", "The slab is bare and stoichiometric. A learned potential (PET-OMat) chose its cut and starting positions, from which r²SCAN relaxed it. A reconstruction may have been missed, and no other thickness was tried.", "The remaining notes are on the crystal's structure and ground state.", "r²SCAN can choose the wrong magnetic order, or give one to a crystal that really has none."], "caution": "The crystal's structure or ground state is in some doubt; see the notes after the results.", "values": {"surface_energy_J_per_m2": 0.67, "work_function_eV": 4.35, "tensile_surface_stress_averaged_over_directions_N_per_m": 1.9, "outer_atoms_move_out_from_slab_middle_A": {"As": 0.09}, "moment_within_spheres_of_topmost_atoms_μB": {"Mn": 4.12}, "their_moment_within_spheres_in_the_crystal_μB": {"Mn": 4.03}}, "structure": {"cell": {"a": 6.554, "b": 3.845, "c": 7.22}, "sites": [["Mn", "4c", 0.0388, 0.25, 0.1768], ["Cu", "4c", 0.1182, 0.25, 0.5567], ["As", "4c", 0.2425, 0.25, 0.875]], "relaxed_in": "r²SCAN", "starting_structure": "a calculated one from the Materials Project", "slab": {"atoms": 60, "thickness_A": 12.5, "surface_cell": {"a": 7.22, "b": 10.1, "gamma": 90.0}}}, "ground_state": {"method": "r²SCAN", "program": "dft", "energy_above_hull_meV_per_atom": 49, "magnetic_order": "antiferromagnetic"}, "notes_on_the_results": {"notes": ["The slab has a gap of 0.11 eV, at whose middle the Fermi level is taken.", "The remaining notes are on the crystal's structure and ground state.", "Calculated moments can open a gap as narrow as this crystal's in one that is really a metal, as r²SCAN's do in TaSe₂, though a real gap may also be wider."]}, "run_times": {"this_property": ["The learned potential PET-OMat, first guess at the structure, which DFT may not use (12 atoms): 9 s on 4 vCPUs (AMD EPYC).", "The learned potential PET-OMat, screening and relaxations of candidate slabs, 3 runs (at most 96 atoms): from 66 s (1 face) to 6.3 min (13 faces) on 16 vCPUs (AMD EPYC), summing to 9.0 min.", "r²SCAN relaxation in a fixed cell, 3 runs (spin-polarised, cell with vacuum): from 2.7 min (24 atoms, 50 k-points, 6 steps) to 7.8 min (48 atoms, 30 k-points, 8 steps) on 16 vCPUs (Intel Xeon), summing to 18 min.", "r²SCAN single point, 6 runs (spin-polarised): from 56 s (12 atoms, 1,248 k-points) to 7.5 min (48 atoms, 72 k-points, cell with vacuum) on 16 vCPUs, summing to 21 min.", "r²SCAN single point with band energies (60 atoms, 48 k-points, bands at 14 k-points, spin-polarised, cell with vacuum): 13 min on 16 vCPUs (Intel Xeon).", "Together these used 16 vCPU-hours.", "These runs were for 3 cuts of its faces together."]}}